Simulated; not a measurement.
{"material": "amorphous Zr₈₃Hf₁₇ oxide", "family": "optical oxide films and glasses", "design": {"base": "Zr", "second": "Hf", "second_percent": 17, "third": null, "third_percent": 0, "fourth": null, "fourth_percent": 0}, "nominal_atomic_percent": {"Hf": 5.67, "O": 66.67, "Zr": 27.67}, "method": "One cell of this glass, which learned potentials quenched from the melt and DFT then relaxed. One cell's values scatter about the glass's. Springs kept the hot anions from pairing. So fast a quench leaves more disorder than a real glass has, and the composition may really crystallise or unmix. VASP then calculated the cells in r²SCAN+rVV10 at one k-point, without spin. A cell counts as relaxed if no force is over 0.15 eV/Å. A learned potential proposes how the ions follow a strain or a field, and directions in which it slides are pinned. That can leave one cell's modulus a fifth too high. The moduli are Voigt's averages, an upper bound. Neighbours are counted within 1.32 times the cation's usual distance to its three nearest anions, and their means are over the cations. The mean bond length averages each kind of bond's median. The formation energy is from the elements' crystals and molecules, whose runs had their own cutoff and k-meshes, with no correction. The electrons' responses are plain r²SCAN's. The spectrum is of independent electrons on a finer mesh, with the empty bands raised by HSE06's shift. Tauc's line is fitted where α is 30,000 to 200,000 per cm, and no gap is given where it ends well below the cells' lowest transitions. The index is at 633 nm, from ε∞ in a finite field, with that spectrum's dispersion.", "check_against_measurements": {"summary": "Against measurements on dense films and bulk glasses of oxides and oxynitrides, this method's mean error, and its root-mean-square error in a change, were: density 1% low and 5% (45 cases); Young's modulus 18% low and 21% (29 cases); index 1% high and 3% (34 cases); dielectric constant κ 3% low and 37% (76 cases); Tauc gap 13% low and 23% (31 cases, and 1 with no value). Over amorphous materials of all sorts, they were 1% high and 2% for 50 bond lengths, and 1% high and 13% for 53 coordination numbers. No formation energy or thermal conductivity was compared.", "properties": {"density": {"bar": "met", "least_change_taken_as_resolved": "12%"}, "Young's modulus": {"bar": "missed, with an error in a change of 21% (23% among films), against a bar of 11% and 64% for predicting no change", "least_change_taken_as_resolved": "26%"}, "refractive index": {"bar": "missed, with an error in a change of 4.1% among films, against a bar of 3.5% and 19% for predicting no change", "least_change_taken_as_resolved": "7%"}, "dielectric constant κ": {"bar": "missed, with an error in a change of 37% (45% among films), against a bar of 15% and 90% for predicting no change", "least_change_taken_as_resolved": "57%"}, "Tauc gap": {"bar": "missed, with an error in a change of 23%, against a bar of 9% and 39% for predicting no change", "least_change_taken_as_resolved": "26%"}, "mean bond length": {"bar": "missed, with an error in a change of 2.7% among films, against a bar of 2% and 22% for predicting no change", "least_change_taken_as_resolved": "4%"}, "mean coordination number": {"bar": "missed, with an error in a change of 13% (15% among films), against a bar of 10% and 69% for predicting no change", "least_change_taken_as_resolved": "17%"}}}, "known_limit": "In the comparison with measurements, five of nine films with much La or Zr had a calculated κ of 1.6 to 1.8 times the measured one, though two of LaLuO₃ had a third too little. So a rise in κ that comes from adding either may not be real.", "atoms_in_the_cell": {"Hf": 6, "O": 68, "Zr": 28}, "density_g_per_cm3": 6.025, "youngs_modulus_gpa": 140.292, "mean_coordination": 6.324, "mean_bond_length_angstrom": 2.122, "formation_energy_ev_per_atom": -3.669, "bulk_modulus_gpa": 120.267, "shear_modulus_gpa": 53.728, "failures": [], "structure_from_the_learned_potential": {"cubic_cell_side_angstrom": 10.897, "positions_angstrom": {"Hf": [[2.652, 4.528, 2.381], [0.068, 5.657, 4.98], [5.531, 10.887, 7.543], [3.117, 0.014, 10.151], [5.241, 6.798, 3.698], [0.745, 8.785, 9.97]], "O": [[3.278, 1.897, 9.896], [10.477, 8.744, 0.632], [1.848, 8.44, 2.252], [3.753, 4.647, 9.712], [1.321, 9.694, 6.121], [0.043, 3.658, 4.826], [7.391, 2.714, 5.342], [2.641, 7.656, 5.467], [7.049, 1.213, 0.586], [1.074, 5.863, 3.201], [2.049, 10.137, 8.566], [10.073, 4.735, 6.815], [1.622, 5.383, 6.261], [9.529, 1.351, 3.986], [2.922, 3.435, 7.009], [1.25, 0.016, 3.506], [9.934, 5.06, 1.607], [10.379, 8.615, 3.136], [3.16, 6.05, 0.829], [7.167, 5.293, 0.73], [5.871, 3.399, 10.102], [4.228, 10.107, 0.896], [7.51, 6.08, 6.833], [7.147, 7.518, 3.828], [6.356, 5.048, 3.711], [9.265, 5.411, 9.784], [6.117, 6.613, 9.624], [0.398, 1.989, 8.225], [9.033, 10.558, 1.738], [7.302, 8.644, 7.233], [10.156, 7.271, 6.269], [8.316, 3.409, 8.251], [10.45, 10.135, 8.997], [3.621, 5.584, 3.944], [3.561, 6.624, 7.904], [6.089, 2.17, 7.851], [1.424, 10.447, 0.247], [0.66, 6.638, 10.826], [9.166, 6.094, 4.183], [7.335, 0.28, 8.946], [9.31, 0.055, 6.855], [6.189, 0.0, 5.611], [8.639, 7.23, 1.569], [6.474, 9.665, 2.135], [2.383, 2.955, 3.658], [7.525, 8.946, 10.348], [4.239, 8.679, 3.385], [1.431, 3.944, 0.909], [5.162, 6.758, 5.721], [0.854, 4.743, 8.963], [5.288, 4.775, 7.458], [10.812, 1.574, 1.835], [4.657, 8.981, 7.428], [1.132, 7.457, 8.381], [8.353, 9.552, 4.688], [4.61, 3.928, 1.913], [2.814, 8.214, 10.256], [4.568, 1.484, 3.503], [5.273, 6.956, 1.623], [4.992, 10.557, 9.492], [1.306, 1.591, 5.788], [7.041, 1.017, 3.364], [7.858, 3.367, 2.601], [3.925, 1.075, 7.218], [9.315, 7.757, 9.024], [3.592, 10.62, 4.896], [9.147, 2.667, 0.014], [4.736, 3.405, 5.22]], "Zr": [[5.37, 10.575, 3.714], [0.208, 10.312, 1.86], [3.613, 8.148, 1.294], [7.966, 6.843, 10.478], [10.871, 7.016, 1.842], [8.295, 7.571, 5.626], [0.457, 0.198, 7.358], [0.806, 3.433, 6.943], [10.596, 4.132, 10.846], [2.263, 9.22, 4.267], [8.564, 9.619, 8.535], [4.307, 2.992, 8.572], [7.455, 2.304, 9.637], [3.648, 5.278, 6.022], [8.05, 5.391, 2.595], [5.166, 5.059, 0.332], [6.283, 10.338, 0.186], [2.377, 6.073, 9.721], [3.408, 1.813, 5.318], [8.169, 0.71, 5.231], [0.569, 1.998, 3.754], [2.663, 8.466, 7.281], [6.016, 2.977, 3.615], [10.349, 6.173, 8.167], [5.705, 7.068, 7.666], [8.689, 1.669, 1.888], [8.328, 8.937, 2.743], [7.098, 3.974, 6.869]]}}, "structure_relaxed_by_dft": {"cubic_cell_side_angstrom": 10.911, "positions_angstrom": {"Hf": [[2.659, 4.54, 2.393], [0.058, 5.653, 4.991], [5.549, 10.899, 7.561], [3.124, 0.007, 10.17], [5.251, 6.807, 3.709], [0.752, 8.791, 9.995]], "O": [[3.304, 1.891, 9.901], [10.475, 8.766, 0.63], [1.85, 8.448, 2.254], [3.751, 4.647, 9.73], [1.322, 9.705, 6.128], [0.043, 3.653, 4.841], [7.391, 2.702, 5.356], [2.642, 7.661, 5.477], [7.051, 1.214, 0.58], [1.075, 5.856, 3.205], [2.061, 10.152, 8.576], [10.087, 4.74, 6.82], [1.621, 5.39, 6.252], [9.527, 1.383, 3.984], [2.924, 3.438, 7.021], [1.231, 0.002, 3.521], [9.95, 5.058, 1.604], [10.389, 8.628, 3.132], [3.178, 6.056, 0.837], [7.175, 5.309, 0.738], [5.877, 3.41, 10.121], [4.231, 10.125, 0.901], [7.522, 6.095, 6.837], [7.139, 7.557, 3.852], [6.386, 5.065, 3.726], [9.297, 5.42, 9.814], [6.132, 6.614, 9.631], [0.368, 1.998, 8.232], [9.045, 10.57, 1.747], [7.312, 8.662, 7.239], [10.17, 7.262, 6.273], [8.304, 3.454, 8.274], [10.473, 10.115, 8.985], [3.633, 5.593, 3.947], [3.564, 6.638, 7.916], [6.096, 2.164, 7.876], [1.425, 10.461, 0.243], [0.681, 6.673, 10.856], [9.194, 6.141, 4.154], [7.341, 0.28, 8.954], [9.325, 0.062, 6.861], [6.201, 10.894, 5.626], [8.652, 7.239, 1.567], [6.479, 9.682, 2.135], [2.374, 2.959, 3.649], [7.543, 8.958, 10.371], [4.24, 8.679, 3.39], [1.436, 3.961, 0.915], [5.166, 6.759, 5.731], [0.86, 4.762, 8.978], [5.294, 4.789, 7.477], [10.829, 1.577, 1.839], [4.664, 8.989, 7.429], [1.127, 7.468, 8.391], [8.379, 9.567, 4.684], [4.623, 3.939, 1.926], [2.827, 8.229, 10.273], [4.577, 1.503, 3.524], [5.291, 6.968, 1.635], [4.989, 10.533, 9.497], [1.318, 1.598, 5.803], [7.044, 1.01, 3.372], [7.858, 3.359, 2.596], [3.948, 1.074, 7.21], [9.314, 7.762, 9.03], [3.595, 10.635, 4.891], [9.158, 2.657, 0.014], [4.742, 3.43, 5.237]], "Zr": [[5.378, 10.591, 3.728], [0.207, 10.329, 1.852], [3.63, 8.159, 1.303], [7.978, 6.858, 10.489], [10.89, 7.027, 1.851], [8.308, 7.587, 5.622], [0.46, 0.198, 7.369], [0.814, 3.438, 6.954], [10.615, 4.117, 10.856], [2.263, 9.23, 4.273], [8.572, 9.63, 8.545], [4.311, 3.005, 8.584], [7.461, 2.308, 9.649], [3.648, 5.292, 6.03], [8.079, 5.374, 2.584], [5.176, 5.064, 0.33], [6.286, 10.349, 0.185], [2.384, 6.084, 9.738], [3.416, 1.823, 5.329], [8.181, 0.706, 5.234], [0.565, 1.989, 3.761], [2.664, 8.482, 7.295], [6.022, 2.994, 3.621], [10.355, 6.18, 8.179], [5.707, 7.082, 7.674], [8.695, 1.663, 1.884], [8.333, 8.944, 2.739], [7.097, 3.988, 6.871]]}}, "run_times": ["melt and quench on the learned potential PET-MAD-S 1.6 (with VASP's single points, to correct its pressure), 6 runs (99 to 102 atoms): 4,863 to 7,827 s each on 4 vCPUs (AMD EPYC).", "r²SCAN+rVV10 relaxation in VASP, 6 runs (99 to 102 atoms): 268 to 1,756 s each on 16 vCPUs (AMD EPYC, Intel Xeon).", "r²SCAN response to a field in VASP, 4 runs (99 to 102 atoms): 1,008 to 2,651 s each on 16 vCPUs (AMD EPYC, Intel Xeon).", "r²SCAN+rVV10 force constants in VASP, 4 runs (99 to 102 atoms): 640 to 883 s each on 16 vCPUs (AMD EPYC).", "r²SCAN+rVV10 elastic constants in VASP, 6 runs (99 to 102 atoms): 757 to 1,436 s each on 16 vCPUs (AMD EPYC, Intel Xeon).", "HSE06 levels in VASP, 4 runs (99 to 102 atoms): 168 to 373 s each on 16 vCPUs (AMD EPYC, Intel Xeon).", "r²SCAN optical spectrum in VASP, 4 runs (99 to 102 atoms): 708 to 1,038 s each on 16 vCPUs (AMD EPYC)."]}